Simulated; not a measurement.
{"formula": "K2PuSnS4", "space_group": "P2/m", "property": "Bader charges", "method": {"name": "r²SCAN+rVV10, with Bader's analysis of the density", "program": "our DFT code", "known_error": "In our tests on over 100 crystals, our DFT code's and VASP's mean charges of an element differed by 0.01 e in the median, and by about 0.3 e at most, in perchlorates, where our DFT code's match a calculation with all the electrons."}, "notes": ["Sites are numbered by element in the order of the structure's list, and are given only where an element's atoms differ by 0.05 e or more.", "A Bader charge is not an oxidation state: in a salt it's usually smaller, and in an alloy it also counts how the atoms share the space.", "Our own script averages the atoms' charges, and gives any maximum of the density on a bond between two like atoms of a non-metal or metalloid to those atoms.", "The values leave out spin–orbit coupling.", "The remaining notes are on the crystal's structure and ground state.", "A partly filled 5f shell has several states in r²SCAN, and a calculation can end in one that is up to 0.1 eV per atom above the lowest, with another gap and another ranking of the magnetic orders.", "r²SCAN puts the filled 5f levels of plutonium too high and the empty ones too low, so the real gap may be much wider than r²SCAN's.", "r²SCAN+rVV10 can choose the wrong magnetic order, or give one to a crystal that really has none."], "caution": "The crystal's structure or ground state is in some doubt; see the notes after the results.", "values": {"mean_charges_e": {"K": 0.8, "Pu": 1.91, "Sn": 1.16, "S": -1.17}, "charges_of_unlike_sites_e": {"S1": -1.2, "S2": -1.14}, "mean_basin_volumes_Å3": {"K": 21.0, "Pu": 19.7, "Sn": 21.4, "S": 31.9}}, "structure": {"cell": {"a": 7.19, "b": 4.1, "c": 7.513, "beta": 107.93}, "sites": [["K", "1a", 0, 0, 0], ["K", "1e", 0.5, 0.5, 0], ["Pu", "1f", 0, 0.5, 0.5], ["Sn", "1g", 0.5, 0, 0.5], ["S", "2m", 0.2263, 0, 0.703], ["S", "2n", 0.2506, 0.5, 0.2968]], "relaxed_in": "r²SCAN+rVV10", "starting_structure": "a calculated one from the Alexandria database"}, "ground_state": {"method": "r²SCAN+rVV10", "program": "our DFT code", "energy_above_hull_meV_per_atom": 39, "magnetic_order": "antiferromagnetic"}, "notes_on_the_results": {"notes": ["The remaining notes are on the crystal's structure and ground state.", "The ground state's moments on plutonium are the spins alone, without the orbital moments that spin–orbit coupling brings. The real moments on plutonium, and their order, may be quite different, or they may vanish."]}, "run_times": {"this_property": ["Our DFT code, r²SCAN+rVV10 single point with Bader charges (16 atoms, 120 k-points, spin-polarised): 99 s on 16 vCPUs (Intel Xeon)."]}}